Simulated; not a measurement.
{"formula": "MgO", "space_group": "Fm-3m", "property": "relaxed structure and formation energy", "method": {"name": "r²SCAN", "program": "dft", "known_error": "On oxides and halides in our tests, it missed measured formation enthalpies by 0.07 eV per atom and volumes by 1% on average. Its competing phases and elements may have used one too. Put on one zero, their energies agreed within 0.13 meV per atom in nine of ten, but about one magnetic run in fifty ended in another state."}, "notes": ["A learned potential took the relaxation's first steps, and DFT finished it. No distortion of lower symmetry was looked for, except any that an order of spins or orbitals brings, so the crystal may be unstable against one.", "The hull is built from a list of measured and predicted phases of these elements, in the same method. Most of those were relaxed by a learned potential and then loosely by DFT, which in a few left the potential's cell as it was.", "The formation energy is relative to hcp Mg and O₂ molecules.", "The gap in r²SCAN is typically 20 to 30% too narrow, by our tests."], "values": {"formation_energy_eV_per_atom": -2.973, "energy_above_hull_meV_per_atom": 0, "cohesive_energy_eV_per_atom": 5.25, "band_gap_eV": 5.69, "gap_is_direct": true, "least_direct_gap_eV": 5.69, "density_g_per_cm3": 3.6, "volume_Å3_per_atom": 9.29, "magnetic_order": "none", "dimensions_of_bonding": 3, "is_polar": false, "nearest_neighbours_Å": {"Mg–O": 2.1}, "neighbours": {"Mg": "6 O at 2.10 Å [MgO₆ octahedron]", "O": "6 Mg at 2.10 Å"}, "shortest_distances_of_other_pairs_Å": {"Mg–Mg": 2.97}, "lowest_mixture_of_other_formulas": [{"formula": "MgO2", "space_group": "Pa-3", "share_of_atoms": 0.75, "formation_energy_eV_per_atom": -1.87, "structure_is_from": "the Materials Project"}, {"formula": "Mg", "share_of_atoms": 0.25}], "energy_above_that_mixture_meV_per_atom": -1570}, "measured": ["Measured at 298 K: a = 4.212 Å (Fiquet et al., Physics and Chemistry of Minerals, 1999; COD 9006768). The relaxed volume is 0.6% smaller.", "The measured enthalpy of formation is −3.118 eV per atom, at room temperature, taken here to be of the form with space group Fm-3m (quoted by Friedrich et al., arXiv:1811.08952, 2018).", "The measured cohesive energy is 5.2 eV per atom, with the zero-point energy taken out (quoted by Jana and Śmiga, arXiv:2611.38481, 2026).", "The measured band gap is 7.83 eV, at a low temperature, taken here to be of the form with space group Fm-3m (quoted by Przeździecka et al., Nanoscale Research Letters, 2021).", "The measured binding energy of the exciton is 0.08 eV, by optical reflectance (quoted by Patterson, arXiv:2605.19746, 2026).", "The measured positron lifetime in the perfect crystal is 130 ps, from lifetimes with a trapping model (Mizuno et al., Defect and Diffusion Forum, 2005).", "The measured positron lifetime in a vacancy of Mg is about 180 ps, by the paper's assignment, on Al-doped samples (Mizuno et al., Defect and Diffusion Forum, 2005).", "The measured bulk modulus is 163.1 GPa (quoted by Wang et al., arXiv:2210.01367, 2022).", "The measured isotropic shear modulus is 130.2 GPa (quoted by Wang et al., arXiv:2210.01367, 2022).", "The measured isotropic Young's modulus is 310 GPa, at room temperature, on a single crystal (quoted by Hoque et al., arXiv:2312.02534, 2023).", "The measured isotropic Poisson's ratio is 0.185, by rectangular parallelepiped resonance, on a single crystal (quoted by Toher et al., arXiv:1611.05714, 2016).", "The measured hardness is 6.79 GPa (Combes et al., Journal of the Optical Society of America, 1951).", "The measured longitudinal speed of sound is 9.71 km/s, from the elastic constants, on a single crystal (quoted by Kieffer, Reviews of Geophysics and Space Physics, 1979).", "The measured transverse speed of sound is 6.05 km/s, from the elastic constants, on a single crystal (quoted by Kieffer, Reviews of Geophysics and Space Physics, 1979).", "The measured Debye temperature is 942 K, from the elastic constants (assessed by Kieffer, Reviews of Geophysics and Space Physics, 1979).", "The measured melting point is 3099 K, from averaging four measurements (assessed by Hlavac, Pure and Applied Chemistry, 1982).", "The measured heat capacity is 18.6 J/(K·mol of atoms), at 300 K (quoted by Nath et al., arXiv:1603.06924, 2016).", "The measured standard entropy is 13.5 J/(K·mol of atoms), at 298 K (quoted by the CRC Handbook of Chemistry and Physics, 2000).", "The measured linear thermal expansion is 10.8 × 10⁻⁶/K, at room temperature (quoted by Schick et al., arXiv:1701.03966, 2017).", "The measured Grüneisen parameter is 1.54, at 300 K, from expansion, elasticity and heat capacity (assessed by Pankov et al., Russian Journal of Earth Sciences, 1998).", "The measured thermal conductivity of the lattice is 52 W/(m K), at 300 K (quoted by Rakesh Roshan et al., arXiv:2110.13857, 2021).", "The measured highest infrared-active phonon that isn't an LO mode is 396 cm⁻¹, at 295 K, by infrared reflectance, on a single crystal (Sun et al., arXiv:0704.2267, 2007).", "The measured static permittivity is 9.83, at 300 K, by the method of substitution, on a single crystal (Fontanella et al., Journal of Applied Physics, 1974).", "The measured electronic permittivity is 2.95, at 295 K, by infrared reflectance, on a single crystal (Sun et al., arXiv:0704.2267, 2007).", "The measured refractive index is 1.735, for visible light (quoted by Fleischer et al., U.S. Geological Survey Bulletin 1627, 1984).", "The measured ionisation energy is 7.15 ± 0.15 eV, on the (001) face, by photoelectron spectroscopy, on a thin film on silver (Jaouen et al., Applied Physics Letters, 2010).", "The measured isotropic chemical shift of its Mg atoms is 26 ppm, relative to aqueous MgCl₂, by NMR (quoted by Zhou et al., ACS Earth and Space Chemistry, 2017).", "The measured elastic constants are C₁₁ = 297.1 GPa and C₁₂ = 95.4 GPa (quoted by Wang et al., arXiv:2210.01367, 2022).", "The measured elastic constant C₄₄ is 155.8 GPa, by ultrasonic interferometry, on a single crystal (quoted by Jacobsen et al., Proceedings of the National Academy of Sciences of the United States of America, 2004).", "A measured enthalpy of formation is usually for about 298 K, and from the elements in their standard states. It includes zero-point motion and the heat that the compound and its elements take up from 0 K, which a calculated formation energy leaves out.", "A measured cohesive energy includes spin–orbit coupling, which usually lowers it, and which matters only with heavier elements. Zero-point motion, which a calculated one leaves out, lowers it too, unless that has been taken out.", "A measured gap includes the effects of vibrations and of spin–orbit coupling, which usually narrow it, and an optical one is lower again by the exciton's binding. Where the gap is indirect, a value that isn't said to be direct or indirect may be the lowest direct gap.", "Measured: band gap 7.8 eV.", "Measured: band gap 7.8 eV (direct).", "Measured: band gap 7.8 eV (rock-salt, approximate).", "Measured: band gap 7.83 eV.", "Measured: band gap 7.7 eV (rock salt).", "Measured: band gap 7.77 eV (reflectance).", "Measured: cohesive energy 998.5 kJ/mol (standard enthalpy of atomization).", "Measured: cohesive energy 998 kJ/mol (heats of formation).", "Measured: cohesive energy 1000 kJ/mol, or 5.182 eV per atom (not a direct heat of vaporisation).", "Measured: density 3.56 g/cm³ (periclase, listed as specific gravity).", "Measured: density 3.58 g/cm³ (magnesia).", "Measured: density 3.57 g/cm³ (periclase).", "Measured: formation enthalpy -143.9 kcal/mol, or -3.12 eV/atom (rock salt).", "Measured: formation enthalpy -601.7 kJ/mol, or -3.1181 eV/atom (298.15 K, coarse-grained).", "Measured: formation enthalpy -601 kJ/mol (cubic).", "Measured: volume 9.31 Å³/atom (296 K, diffraction).", "Measured: volume 9.28 Å³/atom (77 K, diffraction).", "Measured: volume 9.35 Å³/atom (300 K, diffraction)."], "structure": {"cell": {"a": 4.204}, "sites": [["Mg", "4a", 0, 0, 0], ["O", "4b", 0.5, 0.5, 0.5]], "relaxed_in": "r²SCAN", "before_relaxation": {"source": "a measured one from the Crystallography Open Database", "space_group": "Fm-3m", "cell": {"a": 4.212}, "sites": [["Mg", "4a", 0, 0, 0], ["O", "4b", 0.5, 0.5, 0.5]]}}, "notes_on_the_results": {"notes": ["Through its 6 O, Mg shares edges with 12 Mg, and corners with 6 Mg (Mg–O–Mg 180°).", "Learned potentials relaxed some other structures of this formula and put them higher, and DFT didn't calculate them, so one may still be lower. The nearest are in space groups P6_3/mmc, R-3m and P6_3mc, and are estimated to lie about 45, 65 and 115 meV per atom higher.", "The relaxed crystal is itself among the listed phases, one from the Materials Project, and the Materials Project or the COD lists a sample in its space group.", "No moments survive from a start with parallel spins.", "The band gap is direct, at Γ."]}, "run_times": {"relaxation_and_ground_state": ["r²SCAN single point, 2 runs (2 atoms): 5 s (8×8×8 k-mesh, spin-polarised) and 6 s (2,000 k-points) on 4 vCPUs (Intel Xeon).", "r²SCAN relaxation (2 atoms, 8×8×8 k-mesh, 4 steps): 5 s on 4 vCPUs (Intel Xeon).", "r²SCAN single point with band energies, 2 runs (2 atoms, 8×8×8 k-mesh): 3 s (bands at 2 k-points) and 6 s (bands at 108 k-points) on 4 vCPUs (Intel Xeon).", "Together these used 1.7 vCPU-minutes."]}}